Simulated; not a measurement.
{"compound": "Re(C7H15O2)O3", "formula": "C7H15O5Re", "g_per_mol": 365.4, "ligands_with_charges_guessed_from_their_bond_lengths": {"C7H15O2": "COC(C)(C)C(C)(C)[O-], bound by 2 O", "O": "[O-2], bound by 1 O"}, "crystal": "The start is a measured structure (at 193 K, Wolfgang A. Herrmann et al., 1997, doi:10.1021/ic951508j; COD 4323294). As it's used here, it's in Pbca and is made of molecules, with 8 C7H15O5Re in a primitive cell.", "method": "Plane-wave PAW DFT in VASP 6.6.1, at 520 eV, without spin–orbit coupling. rev-vdW-DF2 relaxed the crystal, with its cell and in its starting symmetry unless a mode at Γ proved clearly unstable, and the free molecule. r²SCAN-D4, r²SCAN+rVV10 and, in all but the dearest crystals, PBE0-D4 are single points on those structures. The compound is taken to stay this crystal and to evaporate whole: melting, other crystal forms, the loss of a ligand and decomposition weren't calculated, so a value doesn't show that it can be sublimed. Each molecule is in a cube that keeps it over 9 Å from its images, with a dipole correction. The crystal's k-mesh is 2×2×1 for its energies, in a primitive cell of 8.2×10.8×22.8 Å, and repeats over at least 10.5 Å for its relaxation. PBE0's exact exchange is cut off at 7 Å in both phases. No larger or smaller molecule was tried in the vapour. Its vibrations weren't calculated, so it has no vapour pressure, and the crystal's stability is untested.", "known_errors": ["In a check against measurements, rev-vdW-DF2 met our marks for enthalpies and temperatures, but missed our mark for changes between like compounds. They're mostly halides, carbonyls, cyclopentadienyls and β-diketonates, with no amide or alkoxide. Some vibrations, single points and gases' shapes were redone after its first scores.", "On 69 measured crystals the enthalpy's mean error was 13% in rev-vdW-DF2, 13% in r²SCAN-D4, 19% in r²SCAN+rVV10 and 11% in PBE0-D4, with biases of +8%, +3%, +17% and +3%. Part of that is the measurements', as two of one compound differ by 13% on average, in the 39 that have several. In rev-vdW-DF2 the change between 92 like pairs was off by 14 kJ/mol (81% of its mean size), with the right sign in 40 of the 53 changes of 10 kJ/mol or more.", "On 29, the kelvins at which a measured pressure is reached were off by 8%, 12%, 8% and 12%, in that order of methods, and the pressures by a mean 1.0, 1.6, 1.0 and 1.7 powers of ten. For the 16 metal-organics, hypothetical packings included, log10 of the calculated pressure over the measured one averaged +1.2, +1.9, +0.1 and +2.4, and 9 M(acac)3's entropies of sublimation were 12 to 20% too high, which r²SCAN+rVV10's high enthalpies offset.", "Hypothetical packings were off by 24% in 25 enthalpies and 15% in 6 temperatures, in rev-vdW-DF2. The worst temperature, ZrBr4's, was off by -44%.", "A second DFT program, our DFT code, repeated 44 early crystals' static energies on the same structures. It differed by a mean 1.5% in r²SCAN+rVV10, but was always lower in rev-vdW-DF2: by 4 to 7% for compounds with carbon, and by up to 18% for halides.", "In small crystals, 680 eV (six tested) or finer grids (five) moved the static energies by 0.6% at most. Another 3 Å on the least vacuum and the mesh's least repeat (eleven) moved them by up to 0.3%, or 2% in SbI3. A larger cell for the vibrations moved six crystals' entropies by up to 1.6%, and their lowest optical modes by up to 7%, but in 39 whose first cell had forces of over 0.04 eV/Å it moved the entropy by up to 6%, and in 17 of those a low mode by 10 to 58%. ", "For a random 30 early molecules of over 35 atoms, a longer search of the gas's shapes, from another seed, gained at most 0.6 kJ/mol (0.3% of the static energy). "], "spin": {"net_unpaired_electrons": "0", "about": "No other spin of the crystal's own molecule was calculated."}, "sublimation": [{"change": "Re(C7H15O2)O3, crystal → Re(C7H15O2)O3, gas", "static_energy_kJ_per_mol": {"rev-vdW-DF2": 111.5, "r²SCAN-D4": 108.3, "r²SCAN+rVV10": 120.4, "PBE0-D4": 106.3, "range": "14.1 kJ/mol, 13% of their mean size"}, "enthalpy_at_298_K_kJ_per_mol_guessed_as_2RT_less": {"rev-vdW-DF2": 106.6, "r²SCAN-D4": 103.4, "r²SCAN+rVV10": 115.5, "PBE0-D4": 101.3, "range": "14.2 kJ/mol, 13% of their mean size"}}], "parts_of_the_first_static_energy_kJ_per_mol": {"parting_the_rigid_molecules_in_rev-vdW-DF2": 116.8, "their_relaxing_in_the_gas_in_rev-vdW-DF2": -5.3, "the_D4_term_of_r²SCAN-D4": 52.4, "the_D4_term_of_PBE0-D4": 89.5}, "in_rev-vdW-DF2": {"mean_bonds_Å": {"measured": {"Re–O": 1.857}, "relaxed_crystal": {"Re–O": 1.888}, "gas": {"Re–O": 1.908}}, "crystal": {"density_g_per_cm3": 2.39, "short_contacts_between_molecules_Å": {"O···H": 2.48, "H···H": 2.31, "O···C": 3.24, "Re···C": 4.09}, "space_group": "Pbca", "hall_symbol": "-P 2ac 2ab", "cell_Å_and_degrees": [8.231, 10.843, 22.755, 90.0, 90.0, 90.0], "fractional_sites": "Re 0.1654 0.1085 0.6121; O 0.1894 0.0583 0.5400; O 0.0935 0.2593 0.6125; O 0.0051 0.0212 0.6397; O 0.3212 0.0584 0.6679; O 0.4081 0.2123 0.5928; C 0.4249 0.2728 0.5366; C 0.5818 0.0029 0.7054; C 0.4672 0.2168 0.7196; C 0.6936 0.2351 0.6209; C 0.5925 0.0361 0.5775; C 0.4854 0.1078 0.6777; C 0.5507 0.1463 0.6163; H 0.3103 0.3222 0.5295; H 0.5245 0.3401 0.5382; H 0.4445 0.2051 0.5012; H 0.5379 0.9867 0.7504; H 0.7118 0.0265 0.7077; H 0.5674 0.9177 0.6797; H 0.4006 0.1863 0.7589; H 0.5868 0.2508 0.7341; H 0.4011 0.2936 0.6988; H 0.7470 0.2523 0.5773; H 0.7898 0.1935 0.6480; H 0.6564 0.3237 0.6400; H 0.6120 0.0657 0.5318; H 0.7074 0.9949 0.5925; H 0.4974 0.9649 0.5784"}, "gas": {"Re(C7H15O2)O3": {"search": "The learned potential OrbMol-v2 relaxed 16 shaken starts, with any groups turned, and no other isomer tried. DFT relaxed the shape that it has in the crystal's start, and the potential's lowest. They ended within 0.3 kJ/mol.", "ligand_atoms_at_bonding_distance": "Re has 5 O", "dipole_D": 7.5, "structure_Å": "Re 0.276 0.707 -0.588; O -1.112 1.684 -0.218; O 0.042 -0.115 -2.096; O 1.574 1.819 -0.846; O 1.020 -0.252 0.868; O -1.255 -1.072 0.098; C -2.625 -0.921 -0.306; C 1.228 -1.598 2.815; C 1.129 -2.632 0.524; C -1.573 -2.868 1.733; C -1.504 -0.461 2.469; C 0.590 -1.526 1.431; C -0.969 -1.489 1.472; H -2.591 -0.733 -1.386; H -3.187 -1.846 -0.111; H -3.099 -0.063 0.195; H 2.320 -1.647 2.706; H 0.897 -2.498 3.353; H 0.983 -0.712 3.415; H 2.210 -2.481 0.390; H 0.977 -3.622 0.977; H 0.644 -2.612 -0.462; H -2.661 -2.795 1.880; H -1.151 -3.298 2.653; H -1.376 -3.556 0.901; H -1.328 -0.804 3.498; H -1.031 0.522 2.337; H -2.589 -0.341 2.347"}}}, "run_times": ["r²SCAN single point on a molecule, to choose its spin, in VASP (28 atoms): 66 s on 16 vCPUs (AMD EPYC).", "rev-vdW-DF2 relaxation of a crystal and its cell in VASP (224 atoms): 3,639 s on 32 vCPUs (AMD EPYC).", "single points on a crystal, up to r²SCAN+rVV10, in VASP (224 atoms): 1,065 s on 32 vCPUs (AMD EPYC).", "single points on a crystal, up to PBE0, in VASP (224 atoms): 5,843 s on 32 vCPUs (AMD EPYC).", "rev-vdW-DF2 single point on a molecule in its crystal's shape, in VASP (28 atoms): 117 s on 16 vCPUs (AMD EPYC).", "a search of a molecule's shapes, with the learned potential OrbMol-v2 (28 atoms): 29 s on 8 vCPUs (Intel Xeon).", "rev-vdW-DF2 relaxation of a molecule in VASP, 2 runs (28 atoms): 347 to 714 s each on 16 vCPUs (Intel Xeon).", "single points on a molecule, up to r²SCAN+rVV10, in VASP (28 atoms): 315 s on 16 vCPUs (AMD EPYC).", "single points on a molecule, up to PBE0, in VASP (28 atoms): 199 s on 16 vCPUs (AMD EPYC)."]}